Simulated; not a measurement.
{"material": "monolayer MoSi₂N₄ on CoSi₂(111)", "family": "contacts to monolayer semiconductors", "design": {"channel": "MoSi2N4", "contact": "CoSi2", "face": null}, "system": "monolayer MoSi₂N₄ on CoSi₂(111)", "channel": "MoSi₂N₄", "contact": "CoSi₂", "contact_structure": "fluorite", "contact_face": "(111)", "method": "One unstrained sheet on a slab of the contact, relaxed in r²SCAN+rVV10 by our DFT code, with 0.1 eV of Gaussian smearing, from a structure that the learned potential PET-MAD had chosen and relaxed. The free sheet's HSE06 band edges, with spin–orbit shifts from r²SCAN in VASP, are placed by the electrostatic potential at the sheet's innermost atoms. The values are the cells' weighted mean.", "check_against_measurements": {"summary": "Against published spectra of 18 monolayers on clean conductors (such as those of Bruix et al.), hole barriers were 0.20 eV off (root mean square, and 0.64 at worst), and the change from one channel to another 0.13 eV off, while three monolayer transistors' electron barriers (Xing et al. and Liu et al.) were 0.16 to 0.63 eV under the calculated ones. The change from one contact to another is much less sure: in those spectra it was 0.23 eV off, no better than predicting no change (0.20), and in devices, mostly of thicker flakes that were calculated as one sheet, it was 0.34 eV off against 0.42, a gain that rests on one laboratory's series, with only 5 of 14 large calculated changes measured at half their size or more. One more measured contact gave no result, as its relaxation didn't settle. A later comparison, with one spectrum each of MoSSe, WSSe, PtTe₂, phosphorene, arsenene and PbI₂ (such as that of Sakano et al.), was worse: their hole barriers were 0.38 eV off (0.73 for phosphorene), and a change of channel 0.41 eV, against 0.73 for predicting none. Beyond those, only the dichalcogenides of Mo and W, PtSe₂, InSe and GaSe were compared. The other properties, the metallic compounds and most of the other contacts weren't.", "properties": {"electron barrier": {"bar": "missed, with an error of 0.23 eV in a change of contact in spectra, against 0.20 for predicting no change, though it met the bar in devices and, over all the spectra, for a change of channel", "least_change_taken_as_resolved": "0.45 eV"}, "hole barrier": {"bar": "missed, with an error of 0.23 eV in a change of contact in spectra, against 0.20 for predicting no change, though it met the bar in devices and, over all the spectra, for a change of channel", "least_change_taken_as_resolved": "0.45 eV"}}, "failed": {"a barrier's change between two contacts, against spectra": "an error in a change of 0.23 eV, against a bar of 0.40 and 0.20 for predicting no change, though it beat that against devices"}}, "limits": "This is an ideal, clean and static contact to an undoped sheet, unlike a metal that is evaporated straight onto one. The free sheet's edges are moved rigidly, which leaves out the contact's screening of the gap and the mixing of their states. Barriers read from transistors can be far lower. Only pure Fe, Co and Ni have spin, and no charge density wave is looked for, though a contact's free top layer can relax into one. The sheet can shift one thin slab's work function by up to about 0.3 eV.", "definitions": "The electron barrier is the sheet's conduction edge less the Fermi level, and the hole barrier the Fermi level less its valence edge. The spacing is between the two facing planes of atoms. The work of separation parts the two without letting either relax.", "free_sheet": {"structure": "MoSi₂N₄ type (α₁)", "lattice_A": [2.889, 2.889], "ionisation_energy_eV": 5.873, "electron_affinity_eV": 3.496}, "values": {"electron_barrier_eV": 1.269, "hole_barrier_eV": 1.108, "work_function_of_slab_underside_eV": 5.135, "vacuum_level_change_on_adding_sheet_eV": -0.372, "rigid_work_of_separation_J_per_m2": 0.328, "spacing_between_outer_planes_A": 3.358}, "cells": [{"contact_thickness": "9 planes", "contact_strains": [0.0186, 0.0186], "area_A2": 50.61, "weight": 0.5, "values": {"electron_barrier_eV": 1.229, "hole_barrier_eV": 1.148, "work_function_of_slab_underside_eV": 5.104, "vacuum_level_change_on_adding_sheet_eV": -0.381, "rigid_work_of_separation_J_per_m2": 0.329, "spacing_between_outer_planes_A": 3.356}, "largest_force_eV_per_A": 0.009, "structure_from_learned_potential": {"cell_A": [[-1.445, 7.507, 0.0], [-5.779, -5.004, 0.0], [0.0, 0.0, 31.99]], "symbols": ["Mo", "N", "Si", "N", "N", "Si", "N", "Mo", "N", "Si", "N", "N", "Si", "N", "Mo", "N", "Si", "N", "N", "Si", "N", "Mo", "N", "Si", "N", "N", "Si", "N", "Mo", "N", "Si", "N", "N", "Si", "N", "Mo", "N", "Si", "N", "N", "Si", "N", "Mo", "N", "Si", "N", "N", "Si", "N", "Si", "Si", "Si", "Si", "Co", "Co", "Co", "Co", "Si", "Si", "Si", "Si", "Si", "Si", "Si", "Si", "Co", "Co", "Co", "Co", "Si", "Si", "Si", "Si", "Si", "Si", "Si", "Si", "Co", "Co", "Co", "Co", "Si", "Si", "Si", "Si"], "positions_A": [[-9.397, -1.26, 21.49], [-9.398, 0.408, 22.75], [-9.398, 0.406, 24.485], [-7.953, -0.427, 24.99], [-9.397, 0.409, 20.229], [-9.395, 0.41, 18.494], [-7.951, -0.424, 17.999], [-10.842, 1.242, 21.489], [-10.843, 2.911, 22.75], [-10.842, 2.908, 24.485], [-9.397, 2.075, 24.99], [-10.843, 2.912, 20.229], [-10.84, 2.911, 18.494], [-9.396, 2.078, 18.001], [-7.953, 1.242, 21.489], [-7.954, 2.911, 22.75], [-7.953, 2.909, 24.485], [-6.508, 2.075, 24.99], [-7.953, 2.913, 20.228], [-7.952, 2.912, 18.493], [-6.507, 2.078, 17.998], [-9.397, 3.744, 21.489], [-9.398, 5.413, 22.75], [-9.398, 5.411, 24.485], [-7.953, 4.577, 24.99], [-9.398, 5.414, 20.228], [-9.395, 5.415, 18.494], [-7.952, 4.58, 17.996], [-5.063, 1.242, 21.49], [-5.064, 2.911, 22.75], [-5.064, 2.908, 24.484], [-3.619, 2.075, 24.99], [-5.064, 2.912, 20.229], [-5.062, 2.912, 18.495], [-3.617, 2.078, 17.998], [-6.508, 3.744, 21.49], [-6.509, 5.413, 22.75], [-6.509, 5.41, 24.485], [-5.064, 4.577, 24.99], [-6.508, 5.414, 20.228], [-6.507, 5.414, 18.494], [-5.062, 4.58, 17.999], [-7.953, 6.246, 21.49], [-7.953, 7.915, 22.75], [-7.953, 7.913, 24.485], [-6.508, 7.079, 24.99], [-7.953, 7.918, 20.229], [-7.951, 7.916, 18.494], [-6.506, 7.082, 17.998], [-0.725, 3.751, 14.28], [-3.615, 1.246, 14.285], [-0.004, 0.001, 14.285], [-2.889, -2.504, 14.285], [-2.169, -0.423, 13.681], [-5.058, -2.925, 13.686], [-2.892, 3.33, 13.687], [-5.781, 0.828, 13.686], [-1.446, 1.666, 12.951], [-4.336, -0.838, 12.952], [-2.167, 5.417, 12.951], [-5.058, 2.916, 12.954], [-5.779, 0.834, 11.4], [-2.889, 3.336, 11.4], [-5.056, -2.919, 11.4], [-2.167, -0.417, 11.4], [-1.445, 1.668, 10.649], [-4.334, -0.834, 10.649], [-2.167, 5.421, 10.649], [-5.056, 2.919, 10.649], [-0.722, 3.753, 9.897], [-3.612, 1.251, 9.897], [0.0, 0.0, 9.897], [-2.889, -2.502, 9.897], [-5.056, 2.919, 8.335], [-2.167, 5.421, 8.335], [-4.334, -0.834, 8.335], [-1.445, 1.668, 8.335], [-0.722, 3.753, 7.598], [-3.612, 1.251, 7.598], [0.0, 0.0, 7.598], [-2.889, -2.502, 7.598], [-5.779, 0.834, 7.0], [-2.889, 3.336, 7.0], [-5.056, -2.919, 7.0], [-2.167, -0.417, 7.0]]}, "structure_after_dft": {"cell_A": [[-1.445, 7.507, 0.0], [-5.779, -5.004, 0.0], [0.0, 0.0, 31.99]], "symbols": ["Mo", "N", "Si", "N", "N", "Si", "N", "Mo", "N", "Si", "N", "N", "Si", "N", "Mo", "N", "Si", "N", "N", "Si", "N", "Mo", "N", "Si", "N", "N", "Si", "N", "Mo", "N", "Si", "N", "N", "Si", "N", "Mo", "N", "Si", "N", "N", "Si", "N", "Mo", "N", "Si", "N", "N", "Si", "N", "Si", "Si", "Si", "Si", "Co", "Co", "Co", "Co", "Si", "Si", "Si", "Si", "Si", "Si", "Si", "Si", "Co", "Co", "Co", "Co", "Si", "Si", "Si", "Si", "Si", "Si", "Si", "Si", "Co", "Co", "Co", "Co", "Si", "Si", "Si", "Si"], "positions_A": [[-9.401, -1.264, 21.316], [-9.401, 0.404, 22.56], [-9.401, 0.404, 24.295], [-7.957, -0.43, 24.791], [-9.401, 0.403, 20.072], [-9.399, 0.405, 18.338], [-7.956, -0.429, 17.842], [-10.846, 1.238, 21.316], [-10.846, 2.906, 22.56], [-10.846, 2.906, 24.295], [-9.401, 2.072, 24.791], [-10.847, 2.906, 20.072], [-10.846, 2.904, 18.338], [-9.401, 2.072, 17.85], [-7.956, 1.238, 21.316], [-7.957, 2.906, 22.56], [-7.957, 2.906, 24.295], [-6.512, 2.072, 24.791], [-7.956, 2.907, 20.072], [-7.958, 2.907, 18.338], [-6.512, 2.074, 17.844], [-9.401, 3.74, 21.316], [-9.401, 5.408, 22.56], [-9.401, 5.408, 24.294], [-7.957, 4.574, 24.791], [-9.402, 5.408, 20.07], [-9.401, 5.409, 18.334], [-7.958, 4.574, 17.842], [-5.068, 1.238, 21.316], [-5.067, 2.906, 22.56], [-5.067, 2.906, 24.295], [-3.623, 2.072, 24.791], [-5.067, 2.906, 20.072], [-5.067, 2.906, 18.338], [-3.624, 2.071, 17.844], [-6.512, 3.74, 21.316], [-6.512, 5.408, 22.56], [-6.512, 5.408, 24.294], [-5.067, 4.574, 24.791], [-6.512, 5.408, 20.07], [-6.512, 5.408, 18.334], [-5.065, 4.574, 17.844], [-7.957, 6.242, 21.314], [-7.957, 7.91, 22.56], [-7.957, 7.91, 24.294], [-6.512, 7.076, 24.791], [-7.956, 7.911, 20.07], [-7.956, 7.91, 18.334], [-6.511, 7.075, 17.842], [-0.721, 3.755, 14.488], [-3.612, 1.255, 14.488], [0.004, 0.002, 14.488], [-2.889, -2.503, 14.488], [-2.166, -0.416, 13.895], [-5.056, -2.918, 13.883], [-2.888, 3.339, 13.883], [-5.776, 0.835, 13.883], [-1.445, 1.67, 13.216], [-4.332, -0.834, 13.216], [-2.165, 5.424, 13.216], [-5.055, 2.921, 13.218], [-5.779, 0.834, 11.608], [-2.889, 3.336, 11.608], [-5.056, -2.919, 11.608], [-2.167, -0.417, 11.608], [-1.445, 1.668, 10.913], [-4.334, -0.834, 10.913], [-2.167, 5.421, 10.913], [-5.056, 2.919, 10.913], [-0.722, 3.753, 10.214], [-3.612, 1.251, 10.214], [0.0, 0.0, 10.214], [-2.889, -2.502, 10.214], [-5.056, 2.919, 8.609], [-2.167, 5.421, 8.609], [-4.334, -0.834, 8.609], [-1.445, 1.668, 8.609], [-0.722, 3.753, 7.937], [-3.612, 1.251, 7.937], [0.0, 0.0, 7.937], [-2.889, -2.502, 7.937], [-5.779, 0.834, 7.328], [-2.889, 3.336, 7.328], [-5.056, -2.919, 7.328], [-2.167, -0.417, 7.328]]}}, {"contact_thickness": "12 planes", "contact_strains": [0.0186, 0.0186], "area_A2": 50.61, "weight": 0.5, "values": {"electron_barrier_eV": 1.309, "hole_barrier_eV": 1.068, "work_function_of_slab_underside_eV": 5.167, "vacuum_level_change_on_adding_sheet_eV": -0.363, "rigid_work_of_separation_J_per_m2": 0.327, "spacing_between_outer_planes_A": 3.36}, "largest_force_eV_per_A": 0.003, "structure_from_learned_potential": {"cell_A": [[-1.445, 7.507, 0.0], [-5.779, -5.004, 0.0], [0.0, 0.0, 35.008]], "symbols": ["Mo", "N", "Si", "N", "N", "Si", "N", "Mo", "N", "Si", "N", "N", "Si", "N", "Mo", "N", "Si", "N", "N", "Si", "N", "Mo", "N", "Si", "N", "N", "Si", "N", "Mo", "N", "Si", "N", "N", "Si", "N", "Mo", "N", "Si", "N", "N", "Si", "N", "Mo", "N", "Si", "N", "N", "Si", "N", "Si", "Si", "Si", "Si", "Co", "Co", "Co", "Co", "Si", "Si", "Si", "Si", "Si", "Si", "Si", "Si", "Co", "Co", "Co", "Co", "Si", "Si", "Si", "Si", "Si", "Si", "Si", "Si", "Co", "Co", "Co", "Co", "Si", "Si", "Si", "Si", "Si", "Si", "Si", "Si", "Co", "Co", "Co", "Co", "Si", "Si", "Si", "Si"], "positions_A": [[-4.349, -2.517, 24.508], [-4.35, -0.847, 25.768], [-4.351, -0.847, 27.503], [-2.906, -1.681, 28.008], [-4.349, -0.848, 23.247], [-4.346, -0.849, 21.514], [-2.901, -1.683, 21.016], [-5.794, -0.014, 24.508], [-5.795, 1.655, 25.768], [-5.796, 1.655, 27.503], [-4.35, 0.822, 28.008], [-5.794, 1.655, 23.247], [-5.792, 1.653, 21.512], [-4.346, 0.819, 21.018], [-2.904, -0.015, 24.508], [-2.906, 1.655, 25.768], [-2.906, 1.655, 27.503], [-1.461, 0.821, 28.008], [-2.904, 1.654, 23.247], [-2.901, 1.653, 21.512], [-1.457, 0.819, 21.017], [-4.349, 2.487, 24.508], [-4.35, 4.157, 25.768], [-4.351, 4.157, 27.503], [-2.906, 3.324, 28.008], [-4.35, 4.157, 23.246], [-4.346, 4.154, 21.512], [-2.902, 3.321, 21.019], [-0.015, -0.015, 24.508], [-0.016, 1.655, 25.769], [-0.017, 1.655, 27.503], [1.428, 0.822, 28.008], [-0.015, 1.655, 23.247], [-0.012, 1.652, 21.513], [1.432, 0.819, 21.015], [-1.46, 2.488, 24.508], [-1.461, 4.157, 25.768], [-1.462, 4.157, 27.503], [-0.017, 3.324, 28.008], [-1.46, 4.157, 23.247], [-1.458, 4.156, 21.511], [-0.012, 3.321, 21.017], [-2.905, 4.99, 24.508], [-2.906, 6.659, 25.768], [-2.906, 6.659, 27.503], [-1.461, 5.826, 28.008], [-2.905, 6.658, 23.247], [-2.901, 6.658, 21.512], [-1.457, 5.823, 21.015], [-0.728, 3.754, 17.302], [-3.612, 1.25, 17.302], [-0.004, -0.002, 17.296], [-2.894, -2.506, 17.302], [-2.171, -0.423, 16.704], [-5.06, -2.925, 16.703], [-2.893, 3.331, 16.698], [-5.782, 0.829, 16.703], [-1.446, 1.665, 15.972], [-4.337, -0.837, 15.975], [-2.17, 5.42, 15.972], [-5.06, 2.916, 15.972], [-5.779, 0.834, 14.419], [-2.889, 3.336, 14.419], [-5.056, -2.919, 14.419], [-2.167, -0.417, 14.419], [-1.445, 1.668, 13.673], [-4.334, -0.834, 13.673], [-2.167, 5.421, 13.673], [-5.056, 2.919, 13.673], [-0.722, 3.753, 12.944], [-3.612, 1.251, 12.944], [0.0, 0.0, 12.944], [-2.889, -2.502, 12.944], [-5.056, 2.919, 11.372], [-2.167, 5.421, 11.372], [-4.334, -0.834, 11.372], [-1.445, 1.668, 11.372], [-0.722, 3.753, 10.64], [-3.612, 1.251, 10.64], [0.0, 0.0, 10.64], [-2.889, -2.502, 10.64], [-5.779, 0.834, 9.894], [-2.889, 3.336, 9.894], [-5.056, -2.919, 9.894], [-2.167, -0.417, 9.894], [-2.889, -2.502, 8.332], [0.0, 0.0, 8.332], [-3.612, 1.251, 8.332], [-0.722, 3.753, 8.332], [-5.779, 0.834, 7.598], [-2.889, 3.336, 7.598], [-5.056, -2.919, 7.598], [-2.167, -0.417, 7.598], [-5.056, 2.919, 7.0], [-2.167, 5.421, 7.0], [-4.334, -0.834, 7.0], [-1.445, 1.668, 7.0]]}, "structure_after_dft": {"cell_A": [[-1.445, 7.507, 0.0], [-5.779, -5.004, 0.0], [0.0, 0.0, 35.008]], "symbols": ["Mo", "N", "Si", "N", "N", "Si", "N", "Mo", "N", "Si", "N", "N", "Si", "N", "Mo", "N", "Si", "N", "N", "Si", "N", "Mo", "N", "Si", "N", "N", "Si", "N", "Mo", "N", "Si", "N", "N", "Si", "N", "Mo", "N", "Si", "N", "N", "Si", "N", "Mo", "N", "Si", "N", "N", "Si", "N", "Si", "Si", "Si", "Si", "Co", "Co", "Co", "Co", "Si", "Si", "Si", "Si", "Si", "Si", "Si", "Si", "Co", "Co", "Co", "Co", "Si", "Si", "Si", "Si", "Si", "Si", "Si", "Si", "Co", "Co", "Co", "Co", "Si", "Si", "Si", "Si", "Si", "Si", "Si", "Si", "Co", "Co", "Co", "Co", "Si", "Si", "Si", "Si"], "positions_A": [[-4.354, -2.522, 24.311], [-4.354, -0.853, 25.556], [-4.354, -0.853, 27.29], [-2.909, -1.687, 27.786], [-4.354, -0.853, 23.067], [-4.354, -0.853, 21.333], [-2.91, -1.689, 20.84], [-5.798, -0.019, 24.311], [-5.798, 1.649, 25.555], [-5.798, 1.649, 27.29], [-4.354, 0.815, 27.786], [-5.798, 1.648, 23.065], [-5.799, 1.648, 21.33], [-4.352, 0.814, 20.84], [-2.909, -0.02, 24.311], [-2.909, 1.649, 25.556], [-2.909, 1.649, 27.29], [-1.464, 0.815, 27.786], [-2.909, 1.648, 23.068], [-2.907, 1.65, 21.334], [-1.464, 0.816, 20.838], [-4.354, 2.483, 24.311], [-4.354, 4.151, 25.556], [-4.354, 4.151, 27.29], [-2.909, 3.317, 27.786], [-4.354, 4.151, 23.068], [-4.354, 4.149, 21.334], [-2.909, 3.317, 20.845], [-0.02, -0.019, 24.31], [-0.02, 1.648, 25.555], [-0.02, 1.649, 27.29], [1.425, 0.815, 27.786], [-0.02, 1.65, 23.065], [-0.019, 1.649, 21.33], [1.426, 0.814, 20.838], [-1.464, 2.483, 24.311], [-1.464, 4.151, 25.556], [-1.464, 4.151, 27.29], [-0.02, 3.317, 27.786], [-1.464, 4.152, 23.068], [-1.466, 4.152, 21.334], [-0.02, 3.319, 20.84], [-2.909, 4.985, 24.311], [-2.909, 6.653, 25.555], [-2.909, 6.653, 27.29], [-1.464, 5.819, 27.786], [-2.91, 6.653, 23.065], [-2.909, 6.654, 21.33], [-1.466, 5.819, 20.837], [-0.719, 3.753, 17.479], [-3.614, 1.247, 17.479], [-0.0, -0.0, 17.481], [-2.892, -2.499, 17.479], [-2.167, -0.417, 16.872], [-5.056, -2.92, 16.872], [-2.89, 3.336, 16.882], [-5.78, 0.834, 16.872], [-1.444, 1.669, 16.169], [-4.334, -0.834, 16.169], [-2.168, 5.421, 16.169], [-5.056, 2.918, 16.169], [-5.779, 0.834, 14.599], [-2.889, 3.336, 14.599], [-5.056, -2.919, 14.599], [-2.167, -0.417, 14.599], [-1.445, 1.668, 13.872], [-4.334, -0.834, 13.872], [-2.167, 5.421, 13.872], [-5.056, 2.919, 13.872], [-0.722, 3.753, 13.196], [-3.612, 1.251, 13.196], [0.0, 0.0, 13.196], [-2.889, -2.502, 13.196], [-5.056, 2.919, 11.565], [-2.167, 5.421, 11.565], [-4.334, -0.834, 11.565], [-1.445, 1.668, 11.565], [-0.722, 3.753, 10.89], [-3.612, 1.251, 10.89], [0.0, 0.0, 10.89], [-2.889, -2.502, 10.89], [-5.779, 0.834, 10.16], [-2.889, 3.336, 10.16], [-5.056, -2.919, 10.16], [-2.167, -0.417, 10.16], [-2.889, -2.502, 8.592], [0.0, 0.0, 8.592], [-3.612, 1.251, 8.592], [-0.722, 3.753, 8.592], [-5.779, 0.834, 7.886], [-2.889, 3.336, 7.886], [-5.056, -2.919, 7.886], [-2.167, -0.417, 7.886], [-5.056, 2.919, 7.276], [-2.167, 5.421, 7.276], [-4.334, -0.834, 7.276], [-1.445, 1.668, 7.276]]}}], "run_times": ["starting structure from the learned potential PET-MAD, 2 runs (85 to 97 atoms): 89 to 97 s each on 16 vCPUs (AMD EPYC).", "r²SCAN+rVV10 relaxation in our DFT code (85 atoms): 577 s on 16 vCPUs (AMD EPYC).", "r²SCAN+rVV10 single point in our DFT code, 2 runs (85 to 97 atoms): 102 to 132 s each on 60 vCPUs (AMD EPYC).", "r²SCAN+rVV10 single points on the whole and its two parts in our DFT code (85 atoms): 105 s on 16 vCPUs (AMD EPYC).", "r²SCAN+rVV10 relaxation in our DFT code (97 atoms): 377 s on 60 vCPUs (AMD EPYC).", "r²SCAN+rVV10 single points on the whole and its two parts in our DFT code (97 atoms): 120 s on 60 vCPUs (AMD EPYC)."]}